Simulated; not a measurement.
{"formula": "Co6Ge2P", "space_group": "P-62m", "property": "Bader charges", "method": {"name": "r²SCAN, with Bader's analysis of the density", "program": "our DFT code", "known_error": "In our tests on over 100 crystals, our DFT code's and VASP's mean charges of an element differed by 0.01 e in the median, and by about 0.3 e at most, in perchlorates, where our DFT code's match a calculation with all the electrons."}, "notes": ["Sites are numbered by element in the order of the structure's list, and are given only where an element's atoms differ by 0.05 e or more.", "A Bader charge is not an oxidation state: in a salt it's usually smaller, and in an alloy it also counts how the atoms share the space.", "Our own script averages the atoms' charges, and gives any maximum of the density on a bond between two like atoms of a non-metal or metalloid to those atoms.", "Electrons between the atoms, as in an electride, count as an atom's unless the density has a maximum there.", "The remaining notes are on the crystal's structure and ground state.", "r²SCAN puts the magnetic metals Cr, Fe and Co too low in energy beside many of their compounds, so one that has been made can seem unstable, most of all where that element is among its competing phases.", "r²SCAN can give a metal moments that are too large, or that the real one lacks, and can choose the wrong order."], "caution": "The crystal's structure or ground state is in some doubt; see the notes after the results.", "values": {"mean_charges_e": {"Co": 0.12, "Ge": -0.11, "P": -0.53}, "charges_of_unlike_sites_e": {"Co1": 0.01, "Co2": 0.24}, "mean_basin_volumes_Å3": {"Co": 10.7, "Ge": 13.5, "P": 12.0}}, "structure": {"cell": {"a": 5.932, "c": 3.383}, "sites": [["Co", "3f", 0.2434, 0, 0], ["Co", "3g", 0.6085, 0, 0.5], ["Ge", "2c", "1/3", "2/3", 0], ["P", "1b", 0, 0, 0.5]], "relaxed_in": "r²SCAN", "starting_structure": "a guess, made by putting other elements into another crystal's structure, and relaxing or resizing it with learned potentials"}, "ground_state": {"method": "r²SCAN", "program": "our DFT code", "energy_above_hull_meV_per_atom": 81, "magnetic_order": "ferromagnetic"}, "notes_on_the_results": {"notes": ["The remaining notes are on the crystal's structure and ground state.", "A distortion to a lower symmetry strains the crystal by up to 0.5% and shifts atoms by up to 0.03 Å, which is averaged out in the structure that is given."]}, "run_times": {"this_property": ["Our DFT code, r²SCAN single point with Bader charges (9 atoms, 960 k-points, spin-polarised): 5.2 min on 16 vCPUs (AMD EPYC)."]}}